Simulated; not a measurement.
{"material": "amorphous SiO₂/largely crystalline HfO₂ with an oxide layer of 50% Ba and 50% Po", "family": "dipole layers between amorphous silica and largely crystalline hafnia", "design": {"dopant": "Ba", "codopant": "Po", "share": 50}, "added_cations_1e14_per_cm2": {"Ba": 3.63, "Po": 3.63}, "method": "Learned potentials made this structure. NEP89 quenched the two films, and PET-MAD relaxed them, and then, with every mass set to 25 u, melted the middle of the stack at 5000 K, held it at 3200 K for 4.5 ps, cooled it to 1400 K in 9 ps and then to 100 K, and relaxed it. r²SCAN at 500 eV (PAW, Γ point, dipole correction) then relaxed it for up to 12 steps, towards 0.12 eV/Å. Atoms tagged 0 stayed where the potentials put them, and those tagged 2 moved as one body. The undoped stacks' and crystalline oxides' values were calculated beforehand in the DFT code, with the same PAW files. A threshold shift is the vacuum step of a blank, which is the same stack with a layer of HfO₂, less this stack's.", "check_against_measurements": "This method missed its check: for six elements, differences between mean shifts were 0.32 V off, where 0.25 was allowed and predicting no change gives 0.44. That supports a large change's direction, and not its size. The other quantities are unchecked. No measured shift was compared for Ba. No measured shift was compared for Po.", "limits": "There is no silicon channel, gate metal or fixed charge, and the layer was put at the interface by hand. The potentials have no explicit long-range electrostatics. PET-MAD's energies favour large dipoles more than r²SCAN's do, so it probably exaggerates differences between layers. The slab's free faces can set its gap. The melt's height is fixed by an assumed volume for each oxide, which the added thickness mostly repeats.", "note": "This is one small glass. Its step scatters from glass to glass by 0.6 to 1.2 V, depending on the layer, so only the mean of many is a prediction. A state's shares are as the DFT code divides it among the atoms, and another division would give other shares.", "zero_of_the_shifts": "The blank only adds HfO₂ to HfO₂, which should shift nothing, yet its vacuum step lies 0.26 ± 0.05 V from that of the stack with no layer, for an unknown cause. So the zero of these shifts is unsure by about that much, and those from the blank were mostly more negative than the measured ones.", "threshold_shift_of_all_cells_V": {"mean": -1.152, "standard_error": 0.073, "cells": 127, "mean_from_the_stack_with_no_layer": -0.888}, "r2SCAN": {"vacuum_step_hafnia_less_silica_eV": -1.158, "slab_gap_eV": 1.953, "highest_filled_state_shares": {"Si": 0.06, "O": 0.94, "Hf": 0.0, "Po": 0.0, "Ba": 0.0}, "lowest_empty_state_shares": {"Si": 0.04, "O": 0.49, "Hf": 0.05, "Po": 0.41, "Ba": 0.01}, "threshold_shift_V": -0.322, "largest_force_left_eV_per_angstrom": 2.508, "dopants": {"Ba": {"effective_coordination_number": 6.07, "oxygen_bond_angstrom": 2.745, "share_of_its_oxygens_on_Si": 0.52, "share_of_its_oxygens_on_Hf": 0.59}, "Po": {"effective_coordination_number": 3.97, "oxygen_bond_angstrom": 2.124, "share_of_its_oxygens_on_Si": 0.41, "share_of_its_oxygens_on_Hf": 0.65}}, "Si_O_Si_bridges": 40, "oxygens_on_one_Si": 16, "O_O_bonds": 0}, "structure_from_the_learned_potentials": {"cell_angstrom": [10.5, 10.5, 30.0], "elements": "Si O Si O O O O O O Si O O Si O O O Si O O O Si O O O Si O O O O O Si O Si Si Si Si Si Si O O O O O Si Si O O O Si O O Si O Si Si O O Si O Si O O O O Si O O O O O Si O O Hf O O O O O O O O Hf Hf O Hf O O Hf O O O O O O O O O Hf Hf Hf Hf Hf Hf Hf O Hf O O O O O Hf Hf Hf Hf O O O Hf O O O Hf O O O Hf O O O O O Hf Hf O O O O Hf O Hf O O Po O O O O O O Po Po O O Ba O Ba Po Ba O Ba O O", "tags": "00101001100001000111111100000101000011100011011011010110011001000110111021122122111211212121211222121211122111121121221122221122221212211212122111111111111111111111", "positions_angstrom": [[4.132, 8.754, 6.112], [2.688, 8.373, 5.411], [0.455, 2.021, 11.413], [7.721, 10.191, 6.474], [0.781, 2.766, 12.834], [3.812, 10.216, 6.72], [1.936, 1.716, 6.231], [3.969, 3.358, 10.253], [1.729, 6.798, 12.59], [5.612, 3.394, 6.824], [0.353, 2.418, 8.321], [10.269, 0.332, 6.827], [8.254, 7.881, 8.648], [9.725, 2.707, 10.524], [8.756, 3.938, 8.083], [3.432, 5.638, 8.531], [9.342, 2.672, 8.914], [1.925, 1.812, 10.777], [10.023, 5.615, 12.023], [7.444, 5.73, 12.174], [2.303, 8.056, 13.395], [5.797, 5.441, 10.167], [3.034, 2.916, 14.432], [1.233, 6.161, 10.003], [0.407, 1.832, 6.782], [3.043, 1.366, 8.5], [9.001, 9.326, 8.631], [4.945, 4.82, 6.401], [0.233, 7.231, 5.732], [4.419, 0.84, 10.753], [9.237, 6.753, 6.171], [3.226, 7.854, 10.178], [8.638, 3.799, 6.456], [2.546, 6.866, 9.156], [3.883, 5.871, 6.976], [1.753, 7.31, 6.258], [8.767, 5.414, 13.039], [6.716, 6.492, 10.956], [9.818, 9.316, 17.131], [9.83, 2.774, 5.955], [2.514, 5.866, 6.08], [5.71, 3.415, 8.429], [8.852, 6.446, 14.315], [10.486, 9.492, 12.211], [7.04, 8.724, 6.254], [5.908, 7.734, 11.617], [9.264, 9.379, 13.289], [8.46, 1.379, 8.436], [5.537, 3.815, 10.001], [1.034, 4.663, 14.875], [4.424, 7.41, 7.0], [0.618, 6.664, 11.391], [5.634, 8.903, 5.45], [5.388, 8.111, 13.089], [1.384, 3.104, 14.369], [9.16, 6.843, 7.794], [8.917, 5.226, 5.743], [3.407, 1.836, 10.011], [7.859, 7.249, 10.06], [3.354, 1.25, 6.932], [6.888, 8.104, 7.776], [10.452, 8.185, 11.248], [7.098, 3.296, 6.159], [4.581, 2.198, 6.42], [8.854, 0.055, 7.586], [7.292, 6.719, 17.928], [9.324, 1.039, 18.536], [1.863, 7.658, 7.878], [3.806, 8.48, 13.033], [5.651, 6.955, 14.176], [8.65, 10.394, 17.602], [8.114, 7.74, 5.508], [9.109, 1.596, 24.535], [5.869, 4.702, 18.204], [7.86, 8.603, 20.984], [6.3, 1.594, 24.585], [9.11, 5.098, 24.533], [7.485, 3.629, 18.898], [1.37, 3.345, 22.774], [3.866, 8.595, 24.536], [7.672, 8.554, 15.523], [10.208, 1.544, 20.759], [6.778, 7.776, 19.49], [10.404, 10.343, 24.162], [2.122, 7.903, 14.978], [1.212, 0.8, 19.646], [3.86, 1.601, 24.531], [10.339, 0.484, 11.585], [7.738, 1.596, 23.062], [7.818, 0.574, 16.419], [3.902, 6.844, 22.576], [6.019, 9.582, 13.475], [9.116, 8.597, 24.536], [4.85, 5.993, 16.96], [8.445, 5.115, 20.99], [3.858, 5.099, 24.537], [6.299, 5.094, 24.586], [3.895, 3.352, 22.576], [8.827, 3.181, 20.364], [5.154, 6.845, 24.162], [3.968, 9.319, 17.848], [2.489, 5.096, 23.06], [2.269, 3.743, 19.46], [10.354, 5.902, 20.942], [6.31, 10.338, 15.329], [6.62, 3.346, 22.773], [10.407, 6.845, 24.158], [2.766, 7.504, 18.387], [0.105, 4.138, 19.94], [7.663, 1.541, 20.945], [0.091, 9.537, 19.863], [9.146, 3.344, 22.579], [6.37, 6.889, 16.066], [3.583, 7.026, 20.269], [7.737, 5.096, 23.062], [0.775, 8.3, 18.319], [9.149, 10.344, 22.578], [1.051, 5.096, 24.583], [0.765, 2.098, 15.431], [8.882, 10.4, 20.439], [1.05, 1.594, 24.589], [6.307, 8.597, 24.588], [6.624, 10.344, 22.77], [5.15, 3.346, 24.16], [7.121, 4.838, 16.105], [5.379, 8.782, 16.498], [6.625, 6.847, 22.775], [5.157, 10.344, 24.16], [1.374, 10.346, 22.774], [3.9, 10.342, 22.579], [2.571, 8.481, 20.981], [9.15, 6.847, 22.576], [10.266, 7.023, 19.484], [2.493, 8.597, 23.062], [2.486, 1.596, 23.063], [0.501, 6.867, 16.781], [4.264, 3.713, 19.03], [1.376, 6.847, 22.768], [5.315, 3.153, 16.467], [10.4, 3.344, 24.162], [4.974, 8.713, 19.474], [7.742, 8.596, 23.063], [1.057, 8.594, 24.585], [5.502, 6.162, 19.823], [3.564, 2.083, 16.579], [2.517, 1.828, 20.765], [1.436, 9.417, 12.981], [4.326, 0.484, 15.54], [6.578, 1.657, 14.259], [7.707, 9.626, 18.725], [1.444, 2.253, 18.377], [9.619, 8.217, 15.047], [6.407, 3.69, 14.489], [2.022, 9.956, 18.135], [1.89, 4.7, 17.763], [3.426, 0.7, 13.003], [6.562, 3.019, 10.921], [9.812, 3.483, 16.919], [2.22, 5.941, 16.132], [5.092, 1.419, 20.491], [4.406, 0.737, 18.137], [7.009, 0.72, 11.3], [2.27, 5.435, 20.788], [8.434, 3.963, 13.755]]}, "structure_after_r2SCAN": {"cell_angstrom": [10.5, 10.5, 30.0], "elements": "Si O Si O O O O O O Si O O Si O O O Si O O O Si O O O Si O O O O O Si O Si Si Si Si Si Si O O O O O Si Si O O O Si O O Si O Si Si O O Si O Si O O O O Si O O O O O Si O O Hf O O O O O O O O Hf Hf O Hf O O Hf O O O O O O O O O Hf Hf Hf Hf Hf Hf Hf O Hf O O O O O Hf Hf Hf Hf O O O Hf O O O Hf O O O Hf O O O O O Hf Hf O O O O Hf O Hf O O Po O O O O O O Po Po O O Ba O Ba Po Ba O Ba O O", "tags": "00101001100001000111111100000101000011100011011011010110011001000110111021122122111211212121211222121211122111121121221122221122221212211212122111111111111111111111", "positions_angstrom": [[4.132, 8.754, 6.112], [2.688, 8.373, 5.411], [0.311, 1.942, 11.305], [7.721, 10.191, 6.474], [0.534, 2.642, 12.731], [3.812, 10.216, 6.72], [1.936, 1.716, 6.231], [3.823, 3.459, 10.152], [1.315, 6.81, 12.932], [5.612, 3.394, 6.824], [0.353, 2.418, 8.321], [10.269, 0.332, 6.827], [8.254, 7.881, 8.648], [9.569, 2.681, 10.518], [8.756, 3.938, 8.083], [3.432, 5.638, 8.531], [9.342, 2.672, 8.914], [1.787, 1.898, 10.674], [9.878, 5.546, 11.764], [7.256, 5.826, 12.098], [1.974, 8.132, 13.618], [5.753, 5.469, 10.02], [2.72, 2.925, 14.342], [1.292, 6.09, 10.076], [0.407, 1.832, 6.782], [3.043, 1.366, 8.5], [9.001, 9.326, 8.631], [4.945, 4.82, 6.401], [0.233, 7.231, 5.732], [4.277, 0.968, 10.785], [9.237, 6.753, 6.171], [3.264, 7.817, 10.139], [8.638, 3.799, 6.456], [2.546, 6.866, 9.156], [3.883, 5.871, 6.976], [1.753, 7.31, 6.258], [8.65, 5.288, 12.784], [6.592, 6.571, 10.818], [9.139, 9.155, 16.75], [9.83, 2.774, 5.955], [2.514, 5.866, 6.08], [5.71, 3.415, 8.429], [8.832, 6.158, 14.136], [10.216, 9.41, 12.107], [7.04, 8.724, 6.254], [5.676, 7.795, 11.326], [8.746, 9.254, 12.798], [8.46, 1.379, 8.436], [5.395, 3.873, 9.951], [0.503, 4.404, 14.745], [4.424, 7.41, 7.0], [0.583, 6.616, 11.398], [5.634, 8.903, 5.45], [4.79, 8.068, 12.65], [1.07, 2.957, 14.261], [9.16, 6.843, 7.794], [8.917, 5.226, 5.743], [3.284, 1.924, 9.98], [7.839, 7.302, 10.07], [3.354, 1.25, 6.932], [6.888, 8.104, 7.776], [10.485, 8.141, 11.135], [7.098, 3.296, 6.159], [4.581, 2.198, 6.42], [8.854, 0.055, 7.586], [6.489, 6.362, 17.466], [8.543, 0.907, 18.112], [1.863, 7.658, 7.878], [3.239, 8.568, 12.649], [4.904, 6.832, 13.662], [7.969, 10.233, 17.17], [8.114, 7.74, 5.508], [8.334, 1.444, 24.085], [5.12, 4.383, 17.868], [6.971, 8.464, 20.499], [5.525, 1.442, 24.135], [8.335, 4.947, 24.082], [6.87, 3.504, 18.424], [0.595, 3.193, 22.323], [3.091, 8.443, 24.086], [7.092, 8.173, 15.041], [9.48, 1.329, 20.317], [5.967, 7.597, 18.929], [9.63, 10.191, 23.712], [2.402, 8.151, 15.231], [0.513, 0.542, 19.284], [3.086, 1.449, 24.081], [10.331, 0.373, 11.426], [6.963, 1.444, 22.612], [7.309, 0.364, 15.864], [3.126, 6.692, 22.126], [5.473, 9.497, 13.153], [8.341, 8.445, 24.086], [4.125, 5.663, 16.494], [7.704, 4.938, 20.544], [3.082, 4.947, 24.086], [5.524, 4.942, 24.136], [3.12, 3.2, 22.126], [8.121, 3.0, 19.924], [4.38, 6.694, 23.712], [3.145, 9.07, 17.071], [1.714, 4.945, 22.61], [1.53, 3.493, 19.242], [9.588, 5.738, 20.515], [5.694, 10.117, 15.008], [5.846, 3.194, 22.322], [9.632, 6.694, 23.707], [2.001, 7.194, 17.886], [-0.602, 3.956, 19.564], [6.908, 1.392, 20.491], [-0.716, 9.343, 19.454], [8.372, 3.192, 22.128], [5.698, 6.537, 15.546], [2.858, 6.881, 19.827], [6.962, 4.944, 22.612], [0.035, 8.117, 17.94], [8.374, 10.192, 22.128], [0.276, 4.944, 24.133], [0.542, 1.791, 15.216], [8.092, 10.226, 19.998], [0.275, 1.443, 24.139], [5.532, 8.445, 24.137], [5.849, 10.193, 22.32], [4.375, 3.194, 23.71], [6.429, 4.688, 15.111], [4.902, 8.564, 16.086], [5.85, 6.695, 22.325], [4.382, 10.192, 23.71], [0.599, 10.194, 22.324], [3.125, 10.19, 22.129], [1.8, 8.347, 20.488], [8.375, 6.695, 22.126], [9.471, 6.79, 19.007], [1.718, 8.445, 22.612], [1.711, 1.444, 22.612], [-0.104, 6.909, 16.238], [3.516, 3.504, 18.808], [0.601, 6.696, 22.318], [4.812, 2.852, 16.549], [9.626, 3.192, 23.712], [4.144, 8.446, 18.808], [6.967, 8.444, 22.613], [0.282, 8.442, 24.135], [4.75, 6.028, 19.482], [3.053, 1.962, 16.426], [1.79, 1.631, 20.399], [0.857, 9.346, 13.358], [3.761, 0.28, 15.317], [5.997, 1.61, 13.76], [6.961, 9.462, 18.212], [0.729, 2.05, 18.076], [9.052, 8.125, 14.707], [6.1, 3.575, 13.332], [1.265, 9.724, 17.75], [1.258, 4.499, 17.47], [2.97, 0.702, 12.865], [6.279, 3.124, 11.097], [9.198, 3.152, 16.445], [1.667, 5.784, 15.988], [4.347, 1.015, 20.08], [3.593, 0.392, 17.796], [6.688, 0.466, 11.174], [1.515, 5.301, 20.368], [8.202, 3.742, 13.209]]}, "run_times": ["melt and quench of 2 cells with the learned potential PET-MAD, 64 runs (164 atoms): 2,503 to 6,316 s each on 4 vCPUs (AMD EPYC, Intel Xeon).", "r²SCAN relaxation, 127 runs (164 atoms): 469 to 2,619 s each on 16 vCPUs (AMD EPYC, Intel Xeon).", "HSE06 single point, 4 runs (164 atoms): 750 to 1,124 s each on 16 vCPUs (AMD EPYC, Intel Xeon)."]}